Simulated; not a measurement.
{"formula": "Sr3RhO6", "space_group": "R-3", "property": "magnetic ground state among collinear orders", "method": {"name": "r²SCAN", "program": "dft", "known_error": "On insulators without a U in our tests, it told rightly whether a magnet has a net moment or is an antiferromagnet in 124 of 135, missed measured ordered moments by 0.4 μB on average, and gave an order to 9 of 22 that really have none. Its competing phases and elements may have used one too. Put on one zero, their energies agreed within 0.13 meV per atom in nine of ten, but about one magnetic run in fifty ended in another state."}, "notes": ["The moments are spins alone, and a site's is that within a sphere whose radius is about 0.4 of its atom's shortest bond. That holds only a third to three quarters of a 4d or 5d ion's spin.", "A label such as Rh1 counts that element's sites, in the structure's order."], "caution": "Some of these results are doubtful; see the notes after them.", "structure": {"cell": {"a": 9.824, "c": 11.347}, "sites": [["Sr", "18f", 0.0419, 0.2702, 0.2023], ["Rh", "3a", 0, 0, 0], ["Rh", "3b", 0, 0, 0.5], ["O", "18f", 0.0252, 0.1766, 0.4055], ["O", "18f", 0.0267, 0.173, 0.9017]], "relaxed_in": "r²SCAN", "starting_structure": "a calculated one from the Alexandria database"}, "values": {"magnetic_order": "ferrimagnetic", "kind_of_order_is_decided_in_this_method": true, "net_moment_μB_per_formula_unit": 0.0, "site_moments_μB": {"Rh1": 1.28, "Rh2": -1.32, "O1": -0.18, "O2": 0.18}, "list_of_orders": [{"order": "spins opposed in none of the Rh1–Rh2 pairs at 5.67 Å, 2/3 at 5.98 Å and 2/3 of the Rh1–Rh1 pairs at 6.82 Å", "energy_meV_per_magnetic_atom": -8.5}, {"order": "spins opposed in half of the Rh1–Rh2 pairs at 5.67 Å, half at 5.98 Å and all of the Rh1–Rh1 pairs at 6.82 Å", "energy_meV_per_magnetic_atom": -8.4}, {"order": "the ground state's order (spins opposed in all of the Rh1–Rh2 pairs at 5.67 Å, all at 5.98 Å and none of the Rh1–Rh1 pairs at 6.82 Å)", "energy_meV_per_magnetic_atom": -8.4}, {"order": "parallel spins", "energy_meV_per_magnetic_atom": 0}]}, "ground_state": {"method": "r²SCAN", "program": "dft", "energy_above_hull_meV_per_atom": 45}, "notes_on_the_results": {"notes": ["By their coarse meshes of k-points, the list's energies can be several meV off.", "Spins are opposed in all of the Rh1–Rh2 pairs at 5.67 Å and in all at 5.98 Å.", "No state is clearly lower than this one, of those found from eight collinear starts. The list's distances and energies, per Rh, are from rougher runs with fewer k-points, on the structure relaxed from parallel spins. With the full k-points, and relaxed only where that promised a gain, this state lies 8.4 meV per Rh below parallel spins. Relaxing this order promised next to no gain, so its structure is the one to which the parallel start relaxed. The list leaves out further states, from −6.5 up.", "Without a U, the gap in r²SCAN of a compound with moments on an open d shell can be several times too narrow.", "The ground state leaves out spin–orbit coupling, which is strong on Rh, and can change or remove the moments, and with them the order and any gap."]}}